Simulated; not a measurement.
{"formula": "BaSrBiSbO6", "space_group": "F-43m", "property": "band gap under pressure", "method": {"name": "r²SCAN, from cells of slightly less and more volume with the shape and atoms relaxed, at 0 K", "program": "dft", "known_error": "In our tests of r²SCAN on nine mostly stiff crystals without moments, the gap's dE/d ln V was on average 1.0 eV from the measured one and its dE/dP 7 meV per GPa, though a soft crystal's error per GPa can be many times that."}, "notes": ["The slopes leave out spin–orbit coupling, which can change them.", "The remaining notes are on the crystal's structure and ground state.", "With spin–orbit coupling a gap in r²SCAN is usually too narrow, so it needn't be nearer the real one than the gap without."], "caution": "Some of these results are doubtful; see the notes after them.", "structure": {"cell": {"a": 8.525}, "sites": [["Ba", "4a", 0, 0, 0], ["Sr", "4b", 0.5, 0.5, 0.5], ["Bi", "4c", 0.25, 0.25, 0.25], ["Sb", "4d", 0.75, 0.75, 0.75], ["O", "24g", 0.5174, 0.25, 0.25]], "relaxed_in": "r²SCAN", "starting_structure": "a calculated one from the Materials Project"}, "values": {"gap_slope_with_pressure_meV_per_GPa": 12.1, "gap_slope_with_log_volume_eV": -1.66, "least_direct_gap_slope_with_log_volume_eV": -2.94, "hydrostatic_bulk_modulus_GPa": 136}, "ground_state": {"method": "r²SCAN", "program": "dft", "energy_above_hull_meV_per_atom": 61, "band_gap_eV": 2.23, "band_gap_with_spin_orbit_eV": 1.97, "magnetic_order": "none"}, "notes_on_the_results": {"notes": ["With 2% less and more volume (steps of 0.02 in ln V), and the shape and atoms relaxed, the pressure changes by +2.86 and −2.60 GPa, which is a bulk modulus of 136 GPa.", "The r²SCAN gap changes by +32 meV when squeezed and by −34 meV when stretched, so dE/d ln V is −1.66 eV and dE/dP is 12.1 meV per GPa.", "The least direct gap changes by +56 meV when squeezed and by −61 meV when stretched, so its dE/d ln V is −2.94 eV and its dE/dP is 21.5 meV per GPa.", "A small strain leads to a lower energy, so the structure may be unstable, and these results are for it with its symmetry kept.", "The remaining notes are on the crystal's structure and ground state.", "Another structure of this formula, one from the Materials Project in space group P-1, lies 43 meV per atom below the crystal.", "Without spin–orbit coupling, a wide gap in r²SCAN of an oxide of Bi is typically within about 10% of the measured edge of absorption."]}, "run_times": {"this_property": ["r²SCAN relaxation in a fixed cell, 3 runs (10 atoms, 6×6×6 k-mesh): from 15 s (1 step) to 19 s (2 steps) on 4 vCPUs (Intel Xeon), summing to 52 s.", "r²SCAN single point with band energies, 3 runs (10 atoms, 4×4×4 k-mesh, bands at 23 k-points): 8 to 12 s each on 4 vCPUs (Intel Xeon), summing to 32 s.", "Together these used 5.6 vCPU-minutes."]}}